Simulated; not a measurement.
{"formula": "FeSi", "space_group": "P2_13", "property": "the thermal expansion, the Grüneisen parameter, and the volume and bulk modulus when warm", "method": {"name": "quasi-harmonic phonons, starting from the crystal as relaxed in r²SCAN", "program": "The DFT code; the learned potential PET-OMat", "settings": {"functional": "r2SCAN", "axes": false}, "run_in": "r²SCAN", "by_quantity": ["bulk modulus: r²SCAN, Reuss's bound at 300 K", "Grüneisen parameter, linear thermal expansion: r²SCAN, quasi-harmonic to first order, at 300 K", "heat capacity: r²SCAN, quasi-harmonic to first order, at constant pressure, with the electrons' part, if any, at 300 K", "mean linear thermal expansion: r²SCAN, quasi-harmonic to first order"], "in_general": "Phonons at a few wavevectors are calculated with the crystal pulled and pushed, after relaxing it in the chosen functional. Grüneisen's relation gives the expansion, at the volume of 0 K. Further anharmonicity and magnetic disorder are left out. For 50 simple crystals at 300 K, PBEsol and r²SCAN were typically 5–10% off measurement, and one time in ten a quarter off (Adachi, 2009; Corruccini and Gniewek, 1961; others). The DFT code gives the forces and stresses. Our own scripts take the compliance and the phonons by finite differences, and sum over the modes. Learned potentials, on structures that they relaxed, usually guide the choice of wavevectors and swelling.", "caveats": ["Learned potentials only chose its wavevectors and screened its stability.", "This first-order formula was chosen here over the full quasi-harmonic one because it matched measured expansions better, and this crystal may have been among those compared."]}, "values": {"mean_linear_thermal_expansion_at_300_K_by_r²SCAN_in_10⁻⁶/K": 8.4, "mean_linear_thermal_expansion_from_300_to_1000_K_by_r²SCAN_in_10⁻⁶/K": 9.3, "mean_Grüneisen_parameter_at_300_K_by_r²SCAN": 1.45, "thermal_pressure_coefficient_at_300_K_by_r²SCAN_in_MPa/K": 4.7, "Reuss_bulk_modulus_at_300_K_by_r²SCAN_in_GPa": "183.5 (and 191.9 at 0 K without vibrations)", "heat_capacity_at_constant_pressure_at_300_K_by_r²SCAN_in_J/(K·mol_of_atoms)": 21.8, "volume_at_300_K_with_vibrations_by_r²SCAN_in_Å³_per_atom": "11.09 (and 10.98 without them)", "mean_linear_thermal_expansion_at_300_K_in_the_full_quasi-harmonic_approximation_by_r²SCAN_in_10⁻⁶/K": 8.7, "share_of_the_positive_part_of_the_expansion_at_300_K_that_modes_with_a_negative_Grüneisen_parameter_cancel_by_r²SCAN_in_%": 0}, "structure": {"cell": {"a": 4.445}, "sites": [["Fe", "4a", 0.1109, 0.1109, 0.1109], ["Si", "4a", 0.4052, 0.4052, 0.4052]], "relaxed_in": "r²SCAN", "starting_structure": "a calculated one from the Materials Project"}, "notes_on_the_results": {"notes": ["Thermal expansion, quasi-harmonic to first order, in the DFT code with r²SCAN. The phonons are frozen waves at one special wavevector, in a supercell of 32 atoms, with the crystal pulled and pushed by up to 0.8%. The wavevectors were chosen by the learned potential PET-OMat, which gives 8.1 × 10⁻⁶/K for the mean coefficient, on a structure that the potential relaxed and DFT didn't. In our tests such a set typically missed a denser one's mean coefficient by 1%, and one time in ten by 4%.", "At 300 K the mean linear coefficient is 8.4 × 10⁻⁶/K. The mean coefficient is 3.1 at 100 K, 6.9 at 200 K, 9.0 at 400 K, 9.2 at 500 K, 9.4 at 700 K, 9.4 at 1000 K and 9.3 at 1300 K, and averages 9.3 from 300 to 1000 K. The modes and the stiffness are kept as at 0 K, so a real crystal's coefficient usually rises further when hot.", "At 300 K the coefficient is the mean Grüneisen parameter, 1.45, times the heat capacity, 3.24 J/(K cm³), over three times the bulk modulus, 186.9 GPa by Reuss's bound, all at the volume that zero-point motion gives at 0 K. The first two multiply to the thermal pressure coefficient, by which the pressure rises at fixed volume: 4.70 MPa/K. The full quasi-harmonic approximation, which lets the crystal soften as it swells and here, as a simplification, takes each frequency as a straight line in the strain, gives 8.7 × 10⁻⁶/K, which is no surer.", "The lowest third of the modes, at 180 cm⁻¹ on average and with 69% of their kinetic energy on Fe, have a Grüneisen parameter of 1.21, and add 2.5 × 10⁻⁶/K to the mean coefficient. For the middle third (274 cm⁻¹, 56% on Fe) those are 1.64 and 3.2, and for the highest (391 cm⁻¹, 75% on Si) 1.69 and 2.8. In our test, a finer set of wavevectors typically moved such a parameter by under 0.1, but by up to 0.4, and a frequency by up to 6%. The electrons add −0.2 × 10⁻⁶/K to the mean coefficient. No mode at these wavevectors has a negative Grüneisen parameter.", "Zero-point motion changes the static crystal's volume by +0.64%, and warming to 300 K by a further +0.42%, which makes 11.09 Å³ per atom. That takes the bulk modulus from the static crystal's 191.9 GPa to 183.5. The heat capacity at 300 K is 21.6 J/(K·mol of atoms) at constant volume, and 21.8 at constant pressure. Of each, 0.3 is the electrons'.", "The calculated modes' frequencies follow, in cm⁻¹ at the volume of 0 K, with each one's Grüneisen parameter under an even pressure in brackets. At q = (1/2, 1/4, 0): 128 (1.03), 149 (0.45), 165 (0.94), 170 (1.46), 185 (1.23), 205 (1.39), 218 (1.57), 221 (1.67), 239 (1.37), 243 (1.66), 257 (1.39), 264 (1.67), 274 (1.74), 284 (1.77), 312 (1.82), 318 (1.76), 327 (1.87), 329 (1.68), 359 (1.97), 364 (1.92), 427 (1.58), 433 (1.47), 442 (1.46), 449 (1.49). Here q is in the reciprocal axes of the conventional cell.", "In DFT the crystal is stable at the wavevectors that were calculated, near the volume that zero-point motion gives it, and hasn't been tested elsewhere. The electrons are smeared by 0.25 eV, which can hide an instability that comes from states near the Fermi level. The crystal is stable throughout the zone in the learned potential PET-OMat, on a structure that the potential relaxed and DFT didn't. Left out are defects, melting and other changes of phase, and any anharmonicity beyond the modes' shift with strain. The spins keep their order at 0 K, so what its loss does to the volume, which makes Invar and other magnets shrink, is left out too."], "on_the_method": {"caveats": ["The wavevectors were chosen by the learned potential PET-OMat, which gives 8.1 × 10⁻⁶/K for the mean coefficient, on a structure that the potential relaxed and DFT didn't. In our tests such a set typically missed a denser one's mean coefficient by 1%, and one time in ten by 4%.", "For the middle third (274 cm⁻¹, 56% on Fe) those are 1.64 and 3.2, and for the highest (391 cm⁻¹, 75% on Si) 1.69 and 2.8. In our test, a finer set of wavevectors typically moved such a parameter by under 0.1, but by up to 0.4, and a frequency by up to 6%."]}}, "run_times": {"this_calculation": ["The learned potential PET-OMat, relaxation, and quasi-harmonic phonons in supercells (8-atom unit cell): 54 s on 4 vCPUs (AMD EPYC).", "r²SCAN single point, 58 runs (spin-polarised): from 56 s (16 atoms, 504 k-points) to 7.7 min (32 atoms, 84 k-points) on 16 vCPUs, summing to 3.5 h.", "Together these used 56 vCPU-hours."]}}